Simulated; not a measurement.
{"formula": "In2SbP", "space_group": "I-42d", "property": "electronic permittivity and Born charges", "method": {"name": "HSE06 perturbation theory, with the ions held, on the structure from r²SCAN+rVV10", "program": "dft", "known_error": "In our tests of HSE06 on 19 crystals without moments, the electronic permittivity was typically 2% from the measured one, and at worst 35% too low."}, "notes": ["The structure's stability wasn't tested in HSE06.", "The values leave out spin–orbit coupling.", "The remaining notes are on the crystal's structure and ground state.", "With spin–orbit coupling a gap in r²SCAN+rVV10 is usually too narrow, so it needn't be nearer the real one than the gap without."], "caution": "Some of these results are doubtful; see the notes after them.", "values": {"electronic_permittivity": null, "refractive_index": null, "principal_refractive_indices": null, "birefringence": null, "reflectance_below_the_gap": null, "electronic_polarisability_Å3_per_formula_unit": null, "electronic_permittivity_tensor": null, "born_charges_e": null}, "structure": {"cell": {"a": 6.208, "c": 12.323}, "sites": [["In", "8d", 0.2835, 0.25, 0.125], ["Sb", "4a", 0, 0, 0], ["P", "4b", 0, 0, 0.5]], "relaxed_in": "r²SCAN+rVV10", "starting_structure": "a calculated one from the Alexandria database"}, "ground_state": {"method": "r²SCAN+rVV10", "program": "dft", "energy_above_hull_meV_per_atom": 22, "magnetic_order": "none"}, "notes_on_the_results": {"notes": ["The numbers that follow are only as calculated, and are too unsure to count as results. The response to a field didn't converge with the k-points of our usual mesh, and no finer one was run.", "Electronic permittivity ε∞, with the ions held: 10.36 in the plane of a and b and 10.48 along c, with a mean of 10.40. Well below the gap and above the vibrations, the mean gives a refractive index of 3.225, and the birefringence is 0.018, with the higher index for a field along c.", "Born charges in e, as means over directions: In +2.50, Sb −1.96 (principal values −2.08, −2.08 and −1.74), P −3.04.", "Where the gap without exact exchange is narrow or closed, as it is here, HSE06's electronic permittivity can be far off.", "The remaining notes are on the crystal's structure and ground state.", "In r²SCAN+rVV10, a gap as narrow as this crystal's is often half the real one, or less."]}, "run_times": {"this_property": ["HSE06 single point (8 atoms, 32 k-points): 16 s on 16 vCPUs (AMD EPYC).", "HSE06 DFPT permittivity and Born charges with their ground state (8 atoms, 32 k-points): 10 min on 16 vCPUs (AMD EPYC).", "Together these used 2.9 vCPU-hours."]}}